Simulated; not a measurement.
{"formula": "YbGa4", "space_group": "C2/m", "property": "Seebeck coefficient against doping and temperature", "of": {"carriers": "holes"}, "method": {"name": "Boltzmann equation at a constant relaxation time, on r²SCAN's bands with spin–orbit coupling", "program": "The DFT code and BoltzTraP2 26.3.1", "known_error": "In our tests on six undoped semimetals at 300 K, it had the wrong sign in four, and missed the measured coefficients by 9 to 177 μV/K. In later tests with the DFT code on ScAs and WSi₂, whose bands overlap by over 1 eV, it had the right signs, and missed their small coefficients by up to 7 μV/K. Our only test on a doped crystal whose bands overlap by over 0.1 eV in r²SCAN was Cu₃SbSe₄, which is really a semiconductor, and there it missed measured coefficients by up to 340 μV/K."}, "notes": ["Each mass is that of one parabolic band with as many holes and the same conductivity or Seebeck coefficient. Those are of the holes alone, and count the undoped crystal's own among them.", "The values without an axis are for grains of all orientations side by side. In so low a symmetry the axes are the conductivity's principal ones, which are found anew at each doping and temperature.", "While one sign of carrier conducts, the coefficient depends on how the relaxation time changes with energy, and not on its length. The second set of values has scattering in proportion to the density of states, which in doped crystals missed measurements by more, nearly always falling short, and sometimes had the wrong sign. Among undoped semimetals it had the measured sign in CoSi, NbP, NbAs, TaAs and ScAs, but on r²SCAN's bands not in Fe₂VAl.", "Doping only moves the Fermi level in the static crystal's bands, which is crude at 10²¹ per cm³. Phonon drag and polarons are left out, and whether the crystal can be so doped or so heated isn't calculated.", "The remaining notes are on the crystal's structure and ground state.", "r²SCAN binds trivalent Yb too weakly, by about 0.6 eV for each Yb atom beyond its usual error, and divalent YbCl₂ by 0.4, in our tests against measurement. It also puts Yb's filled 4f levels too high, which narrows the gap of a compound of divalent Yb or closes it."], "caution": "Some of these results are doubtful; see the notes after them.", "values": {"seebeck_coefficient_microvolt_per_K": null}, "structure": {"cell": {"a": 6.074, "b": 6.045, "c": 6.025, "beta": 119.03}, "sites": [["Yb", "2a", 0, 0, 0], ["Ga", "4h", 0, 0.2313, 0.5], ["Ga", "4i", 0.4056, 0, 0.7702]], "relaxed_in": "r²SCAN", "starting_structure": "a measured one from the Crystallography Open Database"}, "ground_state": {"method": "r²SCAN", "program": "dft", "energy_above_hull_meV_per_atom": 0, "magnetic_order": "none"}, "notes_on_the_results": {"notes": ["The interpolation misses further points by about 32 meV, which is more than our check allows. So the figures are only a guide, and aren't counted as this crystal's values.", "The undoped crystal's own electrons and holes change the coefficient by 10 μV/K or more up to 10²¹ per cm³ at 300 K, up to 10²¹ at 600 K and up to 10²¹ at 900 K, and the second set's often at heavier doping and lower temperature too. Those values, of which some even have their sign reversed, hang on the overlap, and on giving electrons and holes the same relaxation time. r²SCAN can close a real gap.", "The bands have an overlap of 0.43 eV, against an overlap of 0.79 eV without spin–orbit coupling. A narrow gap or an overlap can change much with the method, and these results with it. r²SCAN puts empty f bands too low and filled ones too high, so these results would be unreliable if the narrow f bands of Yb lay near a band edge, which this calculation doesn't tell.", "Within 0.3 eV of their top, the valence bands have maxima at a point near k = (0.31, 0, 0.24) (2 valleys), at a point near k = (0.23, 0, −0.58) (2 valleys, 0.01 eV lower), at a point near k = (0.19, 0, 0.26) (2 valleys, 0.01 eV lower), at a point near k = (0.11, 0.01, −0.4) (2 valleys, 0.04 eV lower) and further off at other points. Here k is in the reciprocal axes of the conventional cell. Valleys with a barrier of under 15 meV between them count as one.", "BoltzTraP2 interpolated the bands from 648 k-points that symmetry leaves distinct, and misses further points in and around the overlap by about 32 meV.", "If the real crystal has a gap, even HSE06 may leave it too narrow or closed, since the structure was relaxed without one, which can move the bonds that set it.", "The undoped values hang on the overlap, and the coefficient above all on the assumption that electrons and holes have the same relaxation time.", "No doping that was calculated gives the coefficient the carriers' own sign, so they have no power factor.", "The remaining notes are on the crystal's structure and ground state.", "Spin–orbit coupling takes the ground state's density of states at the Fermi level from 0.24 to 0.37 per eV per atom."]}, "run_times": {"this_property": ["r²SCAN+SOC single point with band energies, 3 runs (5 atoms, 512 k-points): from 18 s (bands at 113 k-points) to 27 s (bands at 308 k-points) on 16 vCPUs (AMD EPYC), summing to 67 s.", "BoltzTraP2, band interpolation and Boltzmann transport (5 atoms, 11 bands, 648 irreducible k-points): 15 s on 4 vCPUs (AMD EPYC).", "BoltzTraP2, band interpolation and search for valleys (5 atoms, 11 bands, 648 irreducible k-points): 8 s on 4 vCPUs (AMD EPYC).", "Together these used 19 vCPU-minutes."]}}